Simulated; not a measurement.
{"formula": "YCuSnSe3", "space_group": "P2_1/m", "property": "Bader charges", "method": {"name": "r²SCAN+rVV10, with Bader's analysis of the density", "program": "our DFT code", "known_error": "In our tests on over 100 crystals, our DFT code's and VASP's mean charges of an element differed by 0.01 e in the median, and by about 0.3 e at most, in perchlorates, where our DFT code's match a calculation with all the electrons."}, "notes": ["Sites are numbered by element in the order of the structure's list, and are given only where an element's atoms differ by 0.05 e or more.", "A Bader charge is not an oxidation state: in a salt it's usually smaller, and in an alloy it also counts how the atoms share the space.", "Our own script averages the atoms' charges, and gives any maximum of the density on a bond between two like atoms of a non-metal or metalloid to those atoms.", "The values leave out spin–orbit coupling.", "The remaining notes are on the crystal's structure and ground state.", "r²SCAN+rVV10 puts Cu's and Ag's filled d levels too high, so such a compound's gap is typically 0.6 to 1.1 eV too narrow, and can close."], "structure": {"cell": {"a": 8.422, "b": 4.005, "c": 8.856, "beta": 103.46}, "sites": [["Y", "2e", 0.1734, 0.25, 0.1699], ["Cu", "2e", 0.5784, 0.25, 0.5777], ["Sn", "2e", 0.6851, 0.25, 0.236], ["Se", "2e", 0.0691, 0.25, 0.8349], ["Se", "2e", 0.275, 0.25, 0.4946], ["Se", "2e", 0.5981, 0.25, 0.8635]], "relaxed_in": "r²SCAN+rVV10", "starting_structure": "a calculated one from the Alexandria database"}, "values": {"mean_charges_e": {"Y": 1.92, "Cu": 0.3, "Sn": 1.04, "Se": -1.09}, "charges_of_unlike_sites_e": {"Se1": -1.24, "Se2": -0.92, "Se3": -1.1}, "mean_basin_volumes_Å3": {"Y": 14.9, "Cu": 13.4, "Sn": 23.1, "Se": 31.2}}, "ground_state": {"method": "r²SCAN+rVV10", "program": "our DFT code", "energy_above_hull_meV_per_atom": 50, "magnetic_order": "none"}, "run_times": {"this_property": ["Our DFT code, r²SCAN+rVV10 single point with Bader charges (12 atoms, 144 k-points): 12 s on 16 vCPUs (AMD EPYC)."]}}